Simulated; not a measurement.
{"formula": "Ag5Au2Zn12", "space_group": "C2/m", "property": "orbital make-up of the electronic states", "method": {"name": "r²SCAN, with Löwdin's projections of the states", "program": "our DFT code", "known_error": "In our tests on 61 crystals, our DFT code and VASP agreed within 0.05 eV on a centre and 1 point on a share nine times in ten, but another choice of orbitals often changes a share by 10 to 60% of itself, and typically moves a centre by 0.1 eV, or by 0.3 for an early metal's d and 0.7 for a metal's p."}, "notes": ["Our DFT code projects the states on free atoms' orbitals, made orthogonal by Löwdin's method, and our own script averages over energy, so counts and shares are approximate.", "A shell's centre is the mean energy of the middle 80% of its filled states, over all its element's atoms, and its marks are the means around their 10% and 90% points. Its count includes its share of the bonds, so a formally empty shell has one too.", "In our tests against measurement (in arXiv:1505.05245 and arXiv:2007.11150), r²SCAN put the d states of Zn and Cd 1.6 to 3.2 eV too high.", "Energies are from the Fermi level, and states are counted down to −12 eV, or −17 for Zn 3d. A shell may have gaps between its marks, so its centre is a mean and needn't be a level. Weight in a distant band can pull a mark far out, and the centre too.", "Densities of states are of both spins, and are converged to about 5%, except beside narrow peaks and in dips. Those at the Fermi level are averaged over about 0.1 eV, so beside a steep edge they take in its tail.", "These states are calculated without spin–orbit coupling, which would split Au 5d."], "caution": "Some of these results are doubtful; see the notes after them.", "values": {"filled_shells": {"Ag 4d": {"electrons_per_atom": 9.9, "centre_eV": -5.4, "lower_mark_eV": -6.9, "upper_mark_eV": -4.4}, "Au 5d": {"electrons_per_atom": 9.8, "centre_eV": -5.36, "lower_mark_eV": -7.4, "upper_mark_eV": -4.1}, "Zn 3d": {"electrons_per_atom": 10.0, "centre_eV": -7.84, "lower_mark_eV": -8.4, "upper_mark_eV": -7.1}}, "states_at_the_fermi_level_per_eV_per_atom": 0.23, "mean_states_per_eV_per_atom_in_ranges_from_the_fermi_level": {"−1.5 to 0 eV": 0.26, "−0.3 to 0 eV": 0.23, "0 to 0.3 eV": 0.22, "0 to 1.5 eV": 0.25}, "shares_at_the_fermi_level_percent": {"Ag 4d": 4, "Au 5d": 2, "Zn 3d": 1, "the rest": 93}, "states_at_the_fermi_level_per_eV_per_atom_of_its_element": {"Ag 4d": 0.032, "Au 5d": 0.045, "Zn 3d": 0.005}}, "structure": {"cell": {"a": 12.25, "b": 8.222, "c": 5.925, "beta": 91.66}, "sites": [["Ag", "2a", 0, 0, 0], ["Ag", "4i", 0.2372, 0, 0.0335], ["Ag", "4i", 0.3213, 0, 0.5662], ["Au", "4h", 0, 0.2664, 0.5], ["Zn", "4i", 0.1104, 0, 0.4091], ["Zn", "4i", 0.4511, 0, 0.1953], ["Zn", "8j", 0.1051, 0.2729, 0.1148], ["Zn", "8j", 0.1884, 0.2311, 0.7114]], "relaxed_in": "r²SCAN", "starting_structure": "a calculated one from the Alexandria database"}, "ground_state": {"method": "r²SCAN", "program": "our DFT code", "energy_above_hull_meV_per_atom": 50, "magnetic_order": "none"}, "notes_on_the_results": {"notes": ["Within 1.5 eV of the Fermi level the density of states, per eV and atom and averaged over about 0.1 eV, is highest (0.28) at the lower end of that range. Within 1.5 eV of the Fermi level it is lowest (0.22) at +0.15 eV.", "The rest of the states lies in shells that aren't named, such as most elements' outer s, or in no orbital, as between the atoms. At the Fermi level it is so large that the named shells are a poor description. Most metals' empty p shells aren't projected on, so their neighbours' counts and shares take in part of that weight."]}, "run_times": {"this_property": ["Our DFT code, r²SCAN single point with density of states (19 atoms, 150 k-points, 1,100-point k-mesh for the density of states): 2.0 min on 16 vCPUs (Intel Xeon)."]}}